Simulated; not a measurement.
{"property": "binding energies and charge levels of a defect pair", "host": "wurtzite GaN", "formula": "GaN", "space_group": "P6_3mc", "defect": "Ge on a site of Ga next to O on a site of N", "symbol": "Ge_Ga–O_N", "method": "The defects' values and the gaps are calculated by DFT, and not measured. The main ones are the hybrid HSE06's, with r²SCAN's beside them where those were obtained. The program is the DFT code, a plane-wave PAW code, at 420 eV, with one mean-value k-point in each supercell. In every functional the cell is held at r²SCAN's lattice, and the host's sites and the distances between them are r²SCAN's. At each charge r²SCAN relaxed many starts in the small cell (sites, bonds made or broken, spins and random moves), and the best of those in the main cell. HSE06 then relaxed the best few at the charges that might be stable, with further starts where a carrier might settle on one atom. Charged cells have Kumagai and Oba's correction (Phys. Rev. B 89, 195205), by our own code, with the static permittivity. Band edges are the perfect crystal's in the same functional, a hybrid's from a coarse mesh plus r²SCAN's change to a fine one, and they aren't shifted to the measured gap. As a check of the size, r²SCAN's lowest structures were relaxed again in the large cell. There is no spin–orbit coupling, dispersion term or vibrational energy. Each run's spin is collinear and fixed. Open shells with no net spin were tried only on dangling bonds in a covalent crystal, or where some moments had turned over by themselves. Holes on separate anions were mostly tried only with parallel spins, so their net spin is undecided.", "known_error": "Against 60 measured levels of pairs, most of them in Si and none a deep one in an oxide, this method's HSE06 missed by 0.09 eV on average and by at most 0.42, so close levels or spins may be in the wrong order, and 14 of the 60 came out metastable or at or beyond a band's edge. Against 18 measured binding energies HSE06 missed by 0.21 eV on average and by at most 0.74, nearly always binding too strongly. Other functionals' values weren't checked against measurements. Levels in wide-gap oxides and nitrides are probably less sure, since they move with the share of exact exchange. The large cell moved about 95% of r²SCAN's levels and bindings by 0.09 eV or less, though it tends to move a layered host's further. Searching 61 defects again, with three times the random moves, found a lower state in HSE06 for 5 of them, by 0.2 to 0.5 eV, and at 7 of 183 stable charges.", "definitions": "The two parts are nearest neighbours of their kinds of site, and an interstitial lies beside its partner or on an atom beside it. A binding energy is the separate parts' energy less the pair's, so it's positive where they attract. At a fixed charge the parts share it in the cheapest way that their counted states allow, which may leave a hole (h⁺) or an electron (e⁻) to the crystal. At a given Fermi level each has its own stable charge, and electrons come and go at that level. A neutral defect is the lowest of its neutral state and its charged ones with their carriers given to the crystal, at the band's edge or self-trapped. Each charge has the lowest sites, shape and spin that were found for it, so a level may join states on unlike sites. Levels are thermodynamic. Stable charges, structures and unlabelled values are HSE06's. A level at or just beyond an edge is of a localised state, and may lie inside the real gap, above all where HSE06's is too narrow. Another functional's values are for the same charges, from its own valence band, and may lie outside its own gap. They're left out where no such state was obtained in it, or its lowest isn't counted. A state isn't counted if a carrier has over 30% of its weight spread on the far half of the atoms, so shallow, hydrogen-like levels are missing, and such a donor or acceptor shows as charged across the gap. Nor is one in which the host breaks down at an extreme charge, by joining its anions with more holes than the parts bring or by further atoms leaving their sites, though most that have a milder charge's shape do count, as do most pairs with v_O at +2. Such states weren't searched in full. A state's energy is its cell's less the perfect cell's, with its electrons exchanged at the valence band's top and no reservoir for its atoms. Its nearest atoms are in Å from its middle. An atom's moment is the spin in its share of the cell, which can be a neighbour's dangling bond's. A small v is a vacancy.", "notes_with_values_in_HSE06_unless_they_name_another_method": [], "band_gap_eV": {"HSE06": 3.2, "r2SCAN": 2.35}, "binding_energies": {"at_fixed_charge": [{"reaction": "Ge_Ga(+1) + O_N(+1) → Ge_Ga–O_N(+2)", "binding_eV": {"HSE06": -0.85, "r2SCAN": -0.84, "r2SCAN_in_the_large_cell": -0.84}}, {"reaction": "Ge_Ga(+1) + O_N(+1) + 2 e⁻ → Ge_Ga–O_N(0)", "binding_eV": {"HSE06": 0.32}}], "by_fermi_level_in_HSE06": [{"fermi_level": "the valence band's top", "reaction": "Ge_Ga(+1) + O_N(+1) → Ge_Ga–O_N(+2)", "binding_eV": {"HSE06": -0.85}}, {"fermi_level": "mid-gap", "reaction": "Ge_Ga(+1) + O_N(+1) → Ge_Ga–O_N(+2)", "binding_eV": {"HSE06": -0.85}}, {"fermi_level": "the conduction band's bottom", "reaction": "Ge_Ga(+1) + O_N(+1) + 2 e⁻ → Ge_Ga–O_N(0)", "binding_eV": {"HSE06": 0.32}}], "between_neutral_defects_in_HSE06": {"binding_eV": {"HSE06": 0.32}, "with_their_carriers_in_the_crystal": ["Ge_Ga(+1)", "O_N(+1)"]}, "further_apart_in_r2SCAN": {"charge": 2, "about": "Some pairings beyond nearest neighbours, on the nearest pair's kinds of site, each relaxed once at its spin, with no search. A negative energy means that it's bound more strongly.", "pairings": [{"sites_apart_Å": 3.23, "energy_above_the_nearest_pair_eV": {"r2SCAN": -0.43}}, {"sites_apart_Å": 3.73, "energy_above_the_nearest_pair_eV": {"r2SCAN": -0.49}}, {"sites_apart_Å": 3.74, "energy_above_the_nearest_pair_eV": {"r2SCAN": -0.48}}, {"sites_apart_Å": 4.54, "energy_above_the_nearest_pair_eV": {"r2SCAN": -0.52}}, {"sites_apart_Å": 4.54, "energy_above_the_nearest_pair_eV": {"r2SCAN": -0.51}}]}}, "stable_charges_in_HSE06": [2, 0], "charge_transition_levels": [{"transition": "(+2/0)", "above_valence_band_eV": {"HSE06": 2.61, "r2SCAN": 2.02, "r2SCAN_in_the_large_cell": 2.02}, "below_conduction_band_in_HSE06_eV": 0.58}], "levels_of_metastable_charges_between": [{"transition": "(+2/+1)", "above_valence_band_eV": {"HSE06": 2.85, "r2SCAN": 2.2}, "below_conduction_band_in_HSE06_eV": 0.35}, {"transition": "(+1/0)", "above_valence_band_eV": {"HSE06": 2.37, "r2SCAN": 1.84}, "below_conduction_band_in_HSE06_eV": 0.82}], "parts_alone": {"Ge_Ga": {"stable_charges_in_HSE06": [1], "charge_transition_levels": []}, "O_N": {"stable_charges_in_HSE06": [1], "charge_transition_levels": []}}, "states": [{"method": "HSE06", "charge": 2, "stable_for_fermi_levels_eV": [0.0, 2.61], "net_spin_μB": 0, "structure": "One O lies on a 4-fold site of N, with 1 Ge at 1.92 Å and 3 Ga at 2.10 Å. One Ge lies on a 4-fold site of Ga, with 3 N at 1.85 Å and 1 O at 1.92 Å. Those two atoms are 1.92 Å apart.", "energy_eV": {"HSE06": -697.674}, "of_which_Kumagai_Oba_correction_eV": 0.689, "nearest_atoms": ["O 0.00 0.00 0.96", "Ge 0.00 0.00 -0.96", "N 1.54 -0.89 -1.48", "N -1.54 -0.89 -1.48", "N 0.00 1.77 -1.48", "Ga 1.69 -0.97 1.74", "Ga -1.69 -0.97 1.74", "Ga 0.00 1.95 1.74"]}, {"method": "HSE06", "charge": 1, "stable_for_fermi_levels_eV": null, "net_spin_μB": 1, "structure": "One O lies 0.42 Å from a 4-fold site of N, with 3 Ga at 1.93 Å and 1 Ge at 2.45 Å. One Ge lies on a 4-fold site of Ga, with 3 N at 1.91 Å and 1 O at 2.45 Å. Those two atoms are 2.45 Å apart. Its largest moments, in μB, are 0.40 on Ge, 0.18 on O and 0.10 on N.", "energy_eV": {"HSE06": -694.823}, "of_which_Kumagai_Oba_correction_eV": 0.181}, {"method": "HSE06", "charge": 0, "stable_for_fermi_levels_eV": [2.61, 3.2], "net_spin_μB": 0, "structure": "One O lies 0.86 Å from a 4-fold site of N, with 3 Ga at 1.87 to 1.89 Å. One Ge lies on a 4-fold site of Ga, with 3 N at 1.99 Å. Those two atoms are 2.74 Å apart.", "energy_eV": {"HSE06": -692.449}, "of_which_Kumagai_Oba_correction_eV": 0, "nearest_atoms": ["O 1.10 -0.64 -0.50", "Ge -1.10 0.64 0.50", "Ga 0.49 -0.28 -2.23", "Ga 0.48 -2.15 0.45", "Ga 2.10 0.65 0.45", "N -1.23 2.52 -0.13", "N -1.25 0.72 2.48", "N -2.80 -0.19 -0.13", "N 2.07 -3.10 -0.15", "N 3.71 -0.24 -0.16"], "next_state_found": {"method": "HSE06", "higher_by_eV": {"HSE06": 0.08}, "net_spin_μB": 0, "structure": "One O lies 0.84 Å from a 4-fold site of N, with 4 Ga at 1.90 to 2.33 Å. One Ge lies on a 4-fold site of Ga, with 3 N at 1.98 Å. Those two atoms are 2.72 Å apart."}}], "search": {"charges_tried": [-2, -1, 0, 1, 2, 3, 4], "r2SCAN_relaxations_in_the_small_cell": 341, "r2SCAN_relaxations_in_the_main_cell": 24, "HSE06_relaxations": 9}, "host_crystal": {"lattice": "relaxed in r²SCAN", "primitive_cell_Å": ["3.1830 0.0000 0.0000", "-1.5915 2.7566 0.0000", "0.0000 0.0000 5.1833"], "atoms_Å": ["Ga 0.0000 1.8377 0.0001", "Ga 1.5915 0.9189 2.5917", "N 0.0000 1.8377 1.9530", "N 1.5915 0.9189 4.5447"], "static_permittivity_in_r2SCAN_xx_yy_zz": [9.6, 9.6, 10.6], "supercells": {"small": {"atoms": 72, "nearest_image_Å": 9.9}, "main": {"atoms": 156, "nearest_image_Å": 12.6, "matrix": [[3, -1, 1], [-2, -3, 2], [1, -2, -2]], "k_point": [0.23, 0.27, 0.25]}, "large": {"atoms": 312, "nearest_image_Å": 16.4}}}, "run_times": ["search of many r²SCAN relaxations, four at a time, in the small cell, 11 runs (72 atoms): 660 to 1,648 s each on 16 vCPUs (AMD EPYC, Intel Xeon).", "r²SCAN relaxation, in the main cell, 30 runs: 44 to 359 s each on 8 vCPUs (AMD EPYC, Intel Xeon).", "HSE06 band edges, in the primitive cell (4 atoms): 11 s on 32 vCPUs (AMD EPYC).", "r²SCAN band edges, in the primitive cell, 2 runs (4 atoms): 6 to 9 s each on 32 vCPUs (AMD EPYC).", "HSE06 relaxation, in the main cell, 10 runs: 6 to 17 s each on one H100.", "r²SCAN relaxation, in the large cell: 58 s on 32 vCPUs (AMD EPYC).", "r²SCAN relaxation, in the large cell, 2 runs: 6 s each on one H100."]}